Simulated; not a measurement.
{"formula": "Sc5Sb2Te2", "space_group": "Cmce", "property": "electric field gradients and quadrupole couplings", "method": {"name": "r²SCAN", "program": "dft", "known_error": "In our tests on 74 crystals, none a known magnet or with a U, 83 quadrupole couplings lay typically 10% from the measured ones, but small ones can be far off, and in four salts with nearly degenerate d orbitals Fe's Mössbauer splittings were mostly 1.6 to 3 times too large."}, "notes": ["The gradients are for atoms at rest. Vzz is the tensor's principal value of largest size. A coupling is the size of eQVzz/h, for the isotope's tabulated quadrupole moment Q (Stone, IAEA, INDC(NDS)-0833, 2021). A site's number counts its element's sites in the structure's order.", "Spin–orbit coupling is left out, which can move the gradients at and beside Sb and Te. In our tests it moved some heavy elements' by next to nothing, and Bi's in Bi₂Se₃ by over half.", "The gradients are those of the magnetic state, whose order, uneven filling of the orbitals or slight distortion can give a site a gradient or an asymmetry that the structure's symmetry forbids. Where it makes a site's atoms differ, the largest is given. An NQR line leaves out the hyperfine field of that order, which would split it."], "caution": "Some of these results are doubtful; see the notes after them.", "values": {"sites": {"Sc1": {"Vzz_1e21_V_per_m2": 1.09, "asymmetry": 0.99, "isotope": "45Sc", "quadrupole_coupling_size_MHz": 5.8, "highest_NQR_line_MHz": 1.11}, "Sc2": {"Vzz_1e21_V_per_m2": -1.57, "asymmetry": 0.85, "isotope": "45Sc", "quadrupole_coupling_size_MHz": 8.37, "highest_NQR_line_MHz": 1.65}, "Sb": {"Vzz_1e21_V_per_m2": 5.28, "asymmetry": 0.54, "Vzz_axis": "towards a neighbouring Sb", "isotope": "121Sb", "quadrupole_coupling_size_MHz": 69.4, "highest_NQR_line_MHz": 19.8}, "Te": {"Vzz_1e21_V_per_m2": 2.19, "asymmetry": 0.68}}}, "structure": {"cell": {"a": 14.473, "b": 7.691, "c": 7.686}, "sites": [["Sc", "4a", 0, 0, 0], ["Sc", "16g", 0.1337, 0.154, 0.343], ["Sb", "8f", 0, 0.1477, 0.6445], ["Te", "8d", 0.2008, 0, 0]], "relaxed_in": "r²SCAN", "starting_structure": "a calculated one from the Alexandria database"}, "ground_state": {"method": "r²SCAN", "program": "dft", "energy_above_hull_meV_per_atom": 90, "magnetic_order": "ferromagnetic", "kind_of_order_is_decided_in_this_method": false}, "notes_on_the_results": {"notes": ["By Löwdin's projections, Sb's p orbital along the axis of Vzz holds 1.26 electrons, and the two across it 1.37 each on average. These counts move charge from anions to cations, so they compare only between sites with like neighbours, and to about 0.03 electron. In our tests an imbalance of under 0.2 electron followed the gradient poorly.", "At Sc1, Sc2 and Te, a coarser mesh of k-points may change the gradient by up to a quarter, or by 0.04 × 10²¹ V/m² where it is small.", "Where the asymmetry is near 1, Vzz's sign and axis say little.", "The remaining notes are on the crystal's structure and ground state.", "The magnetic order is undecided, since the lowest states are too close to rank with confidence. DFT often gives a metal weak moments that the real one lacks, so this one's may not be real."]}, "run_times": {"this_property": ["r²SCAN single point with electric field gradients, 2 runs (18 atoms, spin-polarised): 69 s (200 k-points) and 2.9 min (432 k-points) on 16 vCPUs (AMD EPYC).", "r²SCAN single point (18 atoms, 200 k-points, spin-polarised): 79 s on 16 vCPUs (AMD EPYC).", "Together these used 86 vCPU-minutes."]}}